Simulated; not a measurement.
{"formula": "PtAu2", "space_group": "C2/m", "property": "relaxed structure and formation energy", "method": {"name": "r²SCAN", "program": "dft", "known_error": "On alloys and other crystals with few anions or none in our tests, it missed measured formation enthalpies by 0.05 eV per atom and volumes by 1.5% on average. Its competing phases and elements may have used any of our builds. Put on one zero, their energies agreed within 0.13 meV per atom in nine of ten, but about one magnetic run in fifty ended in another state."}, "notes": ["A learned potential took the relaxation's first steps, and DFT finished it. No distortion of lower symmetry was looked for, except any that an order of spins or orbitals brings, so the crystal may be unstable against one.", "The values with spin–orbit coupling rest on a further run, with no atom moved. All the others leave it out.", "The hull is built from a list of measured and predicted phases of these elements, in the same method. Most of those were relaxed by a learned potential and then loosely by DFT, which in a few left the potential's cell as it was.", "In our tests the cohesive energies of 22 transition metals missed by 0.4 eV per atom on average, and a compound carries its elements' errors in proportion.", "The states at the Fermi level are averaged over about 0.1 eV.", "A label such as Au1 counts that element's sites, in the structure's order.", "The formation energy is relative to fcc Pt and fcc Au."], "caution": "Some of these results are doubtful; see the notes after them.", "structure": {"cell": {"a": 9.408, "b": 2.872, "c": 8.169, "beta": 114.53}, "sites": [["Pt", "4i", 0.1691, 0, 0.0787], ["Au", "4i", 0.1666, 0, 0.5885], ["Au", "4i", 0.4965, 0, 0.7557]], "relaxed_in": "r²SCAN", "before_relaxation": {"source": "a calculated one from the Alexandria database", "space_group": "C2/m", "cell": {"a": 9.553, "b": 2.874, "c": 8.315, "beta": 115.08}, "sites": [["Pt", "4i", 0.1694, 0, 0.0785], ["Au", "4i", 0.1664, 0, 0.5883], ["Au", "4i", 0.4961, 0, 0.7556]]}}, "values": {"formation_energy_eV_per_atom": 0.026, "energy_above_hull_meV_per_atom": 26, "cohesive_energy_eV_per_atom": 4.15, "band_gap_eV": 0.0, "states_at_fermi_level_per_eV_per_atom": 0.47, "unenhanced_sommerfeld_coefficient_mJ_per_K2_per_mol_of_atoms": 1.1, "density_g_per_cm3": 19.48, "volume_Å3_per_atom": 16.73, "magnetic_order": "none", "formation_energy_with_spin_orbit_eV_per_atom": 0.019, "band_gap_with_spin_orbit_eV": 0.0, "states_at_fermi_level_with_spin_orbit_per_eV_per_atom": 0.48, "dimensions_of_bonding": 3, "is_polar": false, "nearest_neighbours_Å": {"Pt–Pt": 2.77, "Au–Au": 2.82}, "neighbours": {"Pt": "5 Pt (2 at 2.77, 2 at 2.87 and 1 at 2.89 Å) and 7 Au at 2.84 to 2.89 Å [cuboctahedron]", "Au1": "10 Au at 2.82 to 2.96 Å and 2 Pt at 2.89 Å [cuboctahedron]", "Au2": "7 Au at 2.82 to 2.96 Å and 5 Pt (2 at 2.84, 2 at 2.85 and 1 at 2.86 Å) [cuboctahedron]"}, "lowest_mixture_of_other_formulas": [{"formula": "Au", "share_of_atoms": 0.667}, {"formula": "Pt", "share_of_atoms": 0.333}], "energy_above_that_mixture_meV_per_atom": 26}, "notes_on_the_results": {"notes": ["Another structure of this formula, one from Alexandria in space group P-3m1, lies 14 meV per atom below the crystal. That structure has a formation energy of 0.013 eV per atom and 16.7 Å³ per atom, and is listed with 3 atoms in its primitive cell. On its own mesh of k-points, that structure's gap is zero in r²SCAN.", "No lower state came from starting with parallel or opposed spins."]}, "run_times": {"relaxation_and_ground_state": ["The learned potential PET-MAD, first guess at the structure, which DFT may not use (6 atoms): 14 s on 4 vCPUs (AMD EPYC).", "r²SCAN single point, 7 runs (6 atoms): from 10 s (288 k-points, light settings) to 46 s (288 k-points, spin-polarised, light settings) on 4 vCPUs (Intel Xeon), summing to 3.1 min.", "r²SCAN single point, 4 runs (12 atoms, 144 k-points, spin-polarised, light settings): 14 to 30 s each on 16 vCPUs (Intel Xeon), summing to 91 s.", "r²SCAN relaxation, 2 runs (6 atoms): 13 s (432 k-points, 7 steps) and 29 s (972 k-points, 5 steps) on 16 vCPUs (Intel Xeon).", "r²SCAN single point with band energies (6 atoms, 432 k-points, bands at 614 k-points): 6 s on 16 vCPUs (AMD EPYC).", "r²SCAN single point with density of states (6 atoms, 180 k-points, 1,440-point k-mesh for the density of states): 4 s on 16 vCPUs (AMD EPYC).", "r²SCAN+SOC single point with density of states (6 atoms, 180 k-points, 1,440-point k-mesh for the density of states): 51 s on 16 vCPUs (Intel Xeon).", "Together these used 65 vCPU-minutes."]}}